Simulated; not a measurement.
{"subject": "Diffusion of one Ru adatom on two layers of pseudomorphic Ni on Cu(111)", "series": ["Adatoms on two layers of pseudomorphic Ni on Cu(111), in which the adatom changes", "Ru adatoms on Cu(111), with a pseudomorphic cap beneath them, in which the cap changes"], "substrate": "The cell has Cu₄₈Ni₃₂ and one adatom, in 10.08 × 10.08 Å at 60°, and is 23.7 Å high. It was cut from the fcc crystal (a = 3.564 Å in PBEsol), with close-packed rows along x, and its lowest 32 atoms are held. The added element's arrangement is a chosen model, begun on the sites that continue the metal's own stacking, and wasn't compared with others, such as mixed, clustered or misfitted ones. In PBEsol the slab's moments of over 0.3 μB are all parallel. The clean slab was relaxed in each semilocal method, also from one random shake, which found nothing lower by over 0.02 eV. No other reconstruction was tried, whatever the real face does.", "method": {"PBEsol": "Plane-wave PAW in the DFT code, with a cutoff of 420 eV (the middle of a smooth one), 3 × 3 k-points centred on Γ, Gaussian smearing of 0.15 eV extrapolated to zero, and a dipole correction. Spin is collinear, with a free moment. Each site and saddle is converged to 0.03 eV/Å on DFT's own forces, and each saddle's DFT curvature along its path is negative or nearly zero, unless a doubt says otherwise. Forces had an SCF tolerance of 1e-6 eV an atom, which is looser than the default. Each energy had the default, and the program's search for lower electronic states. In a magnetic slab that search keeps the order of the slab's moments.", "r²SCAN+rVV10": "Converged in the same way at its own lattice constant (-0.1%), with a cutoff of 510 eV. Its points began at PBEsol's, and it had no search of its own for other sites or paths.", "RPBE": "Converged in the same way at its own lattice constant (+3.1%), with a cutoff of 420 eV. Its points began at PBEsol's, and it had no search of its own for other sites or paths.", "search": "The learned potential PET-OMat-S v1.0.0, corrected to this case's 9 PBEsol points, proposed the structures. From 6 unlike places it found 2 sites and traced 2 paths between sites, and 4 exchanges with one surface atom, of which DFT followed the lowest if it came within about 0.6 eV of the hops. Every energy here is DFT's, but which sites a saddle joins, and the stability of each point in other directions, rest on that corrected potential. An exchange that DFT didn't follow can still end far below the adatom's lowest site.", "left_out": "The energies have no zero-point or thermal part, and no spin–orbit coupling. The cell is neutral, and the surface has no defects but those named."}, "known_errors": ["No measurement on a strained, capped, alloyed or partly covered metal was compared. Against 87 measured barriers on flat faces, mostly of metals, r²SCAN+rVV10's median error is 26% (0.08 eV), more often too high than too low, which misses our mark of 20%. Between cases that share an adatom or a substrate and differ by over 0.1 eV, it has the right order in 169 of 186 pairs, with a mean error of 47% of the mean difference. The measurements have errors too, and those of different laboratories sometimes differ severalfold. On the 67 that all three have, the median errors are 25% in r²SCAN+rVV10, 26% in PBEsol and 19% in RPBE.", "Against 26 measured adsorption energies of metal atoms, nearly all on metals, r²SCAN+rVV10's median error is 26% (0.53 eV; always guessing the measured median gives 15%), and it binds too strongly in 21. That misses our mark of 10%.", "A harder search from other starts, begun on another potential, was made for 24 random cases of this sort. It changed none of 31 barriers by over 0.03 eV, and 2 more had a value in only one of the searches. Rearranged structures are only met by chance, and it met one over 0.1 eV below the usual search's lowest in 1 of those cases. In one its lowest site was 1.6 eV (20%) higher.", "In 15 random cases on flat metals, two more layers with a finer k-mesh and more vacuum changed barriers by a mean of 0.01 eV (2% of their mean size) and at most 0.03 eV, and adsorption energies by a mean of 0.04 eV (1% or less of their mean size) and at most 0.14 eV. In 1 case the larger cell gave no barrier. In one more the two cells' lowest sites were unlike structures, 2.8 eV apart.", "In 11 random cases on flat metals, a wider cell changed barriers by a mean of 0.01 eV (3% of their mean size) and at most 0.07 eV, and adsorption energies by a mean of 0.04 eV (1% of their mean size) and at most 0.11 eV. In one more the two cells' lowest sites were unlike structures, 1.1 eV apart."], "meanings": "An adsorption energy is from the clean slab and the free atom, and is negative where the atom binds. A barrier for hopping is the highest saddle on the lowest route that was found from the adatom's lowest site to a copy of it, less that site's energy. A structure counts as rearranged, and not as a site, if an atom of the slab has left its place, or if the adatom lies over 2 Å below where it would touch the slab from above (by covalent radii).", "energies_eV": {"barrier for hopping, in the easiest direction": {"PBEsol": 0.117, "r²SCAN+rVV10": 0.101, "RPBE": 0.1}, "adsorption energy": {"PBEsol": -5.492, "r²SCAN+rVV10": -4.591, "RPBE": -4.113}}, "agreement_between_methods": ["The barrier for hopping spans 0.017 eV among these 3 methods, or 16% of their mean size.", "The adsorption energy spans 1.379 eV among these 3 methods, or 29% of their mean size.", "They agree on the sign of each energy that more than one of them gives."], "rates_per_second": {"about": "At 25, 100, 250 and 400 °C, for crossing one copy of that saddle from the site that its barrier counts from, by transition-state theory with no tunnelling or recrossing. Every method takes PBEsol's prefactors, which treat the adatom alone, on a held slab, as a quantum harmonic oscillator. The prefactors haven't been checked against measurements, and an error of 0.1 eV in a barrier changes a rate 49-fold at 25 °C and 5.6-fold at 400 °C.", "hopping, in the easiest direction": {"prefactor": "2.7e12, 2.7e12, 2.7e12, 2.7e12 (from vibrations of 3.3, 3.3 and 5.8 THz at the site, and 4.0 and 5.9 THz across the saddle)", "note": "The barrier is under 3 kT from 250 °C in PBEsol, r²SCAN+rVV10 and RPBE. The motion is then no longer by separate hops, and the rate is only a scale.", "PBEsol": "2.9e10, 7.2e10, 2.0e11, 3.6e11", "r²SCAN+rVV10": "5.4e10, 1.2e11, 2.9e11, 4.8e11", "RPBE": "5.6e10, 1.2e11, 3.0e11, 4.9e11", "fastest_over_slowest": "1.9, 1.7, 1.5, 1.3"}}, "routes_in_PBEsol": {"barrier for hopping, in the easiest direction": "Routes of this height span the whole plane. On the corrected potential one of them has 2 moves, of 1.5 and 1.5 Å, and advances by (1.3, -2.2) Å."}, "sites_and_saddles_in_PBEsol": {"lowest site": {"place": "an hcp hollow (above an atom of the second layer)", "nearest_neighbours_A": "3 Ni at 2.28", "height_over_the_clean_slab's_outermost_atom_A": 1.63, "most_displaced_atom_of_the_slab": "Ni, by 0.14 Å", "adatom's_Bader_charge_e": 0.04, "adatom's_Hirshfeld_moment_muB_along_the_top_layer's": 2.15, "change_in_the_work_function_eV": -0.48, "atoms_around_the_adatom_A": "Ru 0.00 0.00 0.00; Ni -1.38 0.80 -1.63; Ni 1.38 0.80 -1.63; Ni 0.00 -1.60 -1.63; Ni 0.00 2.89 -1.61; Ni -2.50 -1.45 -1.61; Ni 2.50 -1.45 -1.61; Ni 0.00 0.00 -3.53"}, "saddle of the hop": {"energy_over_the_lowest_site_eV": 0.117, "place": "0.3 Å from a bridge", "nearest_neighbours_A": "2 Ni at 2.25, 1 Ni at 2.43", "height_over_the_clean_slab's_outermost_atom_A": 1.65, "most_displaced_atom_of_the_slab": "Ni, by 0.19 Å", "adatom's_Bader_charge_e": 0.05, "adatom's_Hirshfeld_moment_muB_along_the_top_layer's": 2.18, "change_in_the_work_function_eV": -0.49, "adatom's_rough_share_of_the_motion_along_the_path": 0.77, "atoms_around_the_adatom_A": "Ru 0.00 0.00 0.00; Ni -0.98 -1.10 -1.69; Ni 0.46 1.40 -1.69; Ni 1.61 -0.93 -1.56; Ni -2.06 1.19 -1.57; Ni 0.38 -3.16 -1.64; Ni 2.93 1.25 -1.64; Ni -0.86 0.50 -3.57; Ni -0.88 3.45 -1.65; Ni -3.43 -0.97 -1.65; Ni 0.39 -1.68 -3.59; Ni 1.65 0.51 -3.59; Ni -2.18 -3.16 -1.67; Ni 1.65 3.47 -1.67"}, "other site 1": {"energy_over_the_lowest_site_eV": 0.094, "place": "an fcc hollow (above no atom of the second layer)", "nearest_neighbours_A": "3 Ni at 2.28", "height_over_the_clean_slab's_outermost_atom_A": 1.67, "most_displaced_atom_of_the_slab": "Ni, by 0.12 Å", "adatom's_Bader_charge_e": 0.05, "adatom's_Hirshfeld_moment_muB_along_the_top_layer's": 2.18, "change_in_the_work_function_eV": -0.49, "atoms_around_the_adatom_A": "Ru 0.00 0.00 0.00; Ni -1.36 -0.79 -1.66; Ni 0.00 1.57 -1.65; Ni 1.36 -0.79 -1.65; Ni -2.51 1.45 -1.65; Ni 0.00 -2.91 -1.65; Ni 2.52 1.45 -1.65; Ni -1.25 0.72 -3.60; Ni 0.00 -1.45 -3.60; Ni 1.26 0.72 -3.60"}}, "clean_surface": {"work_function_eV": {"PBEsol": 5.16, "r²SCAN+rVV10": 4.86, "RPBE": 4.74}, "top_layer's_d_band_centre_from_the_Fermi_level_eV": {"PBEsol": {"Ni": -1.44}}, "largest_Hirshfeld_moment_of_an_atom_muB": {"PBEsol": 0.65, "r²SCAN+rVV10": 0.86, "RPBE": 0.72}}, "free_atom": {"moment_muB": {"PBEsol": 4.0, "r²SCAN+rVV10": 4.0, "RPBE": 4.0}}, "run_times": ["r²SCAN+rVV10 relaxation of a bulk metal in the DFT code (1 atoms): 8 s on 8 vCPUs (AMD EPYC).", "r²SCAN+rVV10 relaxation of a clean slab (80 atoms): 562 s on 16 vCPUs (AMD EPYC).", "PBEsol relaxation of a bulk metal in the DFT code (1 atoms): 7 s on 8 vCPUs (AMD EPYC).", "PBEsol relaxation of a clean slab, 2 runs (80 atoms): 41 to 238 s each on 16 vCPUs (AMD EPYC).", "search for sites and paths on the learned potential PET-OMat-S v1.0.0 (81 atoms): 108 s on 8 vCPUs (AMD EPYC).", "PBEsol single points that steer the search in the DFT code, 3 runs (81 atoms): 214 to 812 s each on 16 vCPUs (Intel Xeon, Intel Xeon 6975P-C).", "search for sites and paths on the learned potential PET-OMat-S v1.0.0, corrected to the DFT points so far, 2 runs (81 atoms): 138 to 153 s each on 8 vCPUs (AMD EPYC).", "PBEsol points that settle a minimum, and its search for lower states, in the DFT code, 2 runs (81 atoms): 393 to 435 s each on 16 vCPUs (AMD EPYC, Intel Xeon).", "PBEsol points that settle a saddle, and its search for lower states, in the DFT code (81 atoms): 1,089 s on 16 vCPUs (Intel Xeon).", "PBEsol single point of a clean slab, with the search for lower states, in the DFT code (80 atoms): 325 s on 16 vCPUs (AMD EPYC).", "PBEsol states of a free atom in the DFT code (1 atoms): 14 s on 8 vCPUs (AMD EPYC).", "PBEsol single points for the adatom's vibrations in the DFT code, 2 runs (81 atoms): 267 to 522 s each on 16 vCPUs (AMD EPYC, Intel Xeon 6975P-C).", "r²SCAN+rVV10 single point of a clean slab, with the search for lower states, in the DFT code (80 atoms): 905 s on 16 vCPUs (AMD EPYC).", "r²SCAN+rVV10 states of a free atom in the DFT code (1 atoms): 43 s on 8 vCPUs (AMD EPYC).", "r²SCAN+rVV10 points that settle a minimum, and its search for lower states, in the DFT code, 2 runs (81 atoms): 1,532 to 2,396 s each on 16 vCPUs (AMD EPYC 9755, Intel Xeon 6975P-C).", "r²SCAN+rVV10 points that settle a saddle, and its search for lower states, in the DFT code (81 atoms): 1,823 s on 16 vCPUs (Intel Xeon).", "RPBE relaxation of a bulk metal in the DFT code (1 atoms): 6 s on 8 vCPUs (AMD EPYC).", "RPBE relaxation of a clean slab, 2 runs (80 atoms): 49 to 241 s each on 16 vCPUs (AMD EPYC).", "RPBE single point of a clean slab, with the search for lower states, in the DFT code (80 atoms): 284 s on 16 vCPUs (AMD EPYC).", "RPBE states of a free atom in the DFT code (1 atoms): 16 s on 8 vCPUs (AMD EPYC).", "RPBE points that settle a minimum, and its search for lower states, in the DFT code, 2 runs (81 atoms): 362 to 516 s each on 16 vCPUs (Intel Xeon, Intel Xeon 6975P-C).", "RPBE points that settle a saddle, and its search for lower states, in the DFT code (81 atoms): 758 s on 16 vCPUs (Intel Xeon)."]}